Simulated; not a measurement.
{"formula": "Co3Ga2Ge", "space_group": "Cmmm", "property": "dilute substitutional solute", "of": {"solute": "As"}, "method": {"name": "r²SCAN supercell, relaxed in a fixed cell and corrected for its strain", "program": "dft", "known_error": "In pure non-magnetic metals, plain r²SCAN missed 22 measured heats of solution by 0.13 eV on average and up to 0.5, 32 changes of volume by 0.6 Å³ and up to 3.8, with transition metals' the worst, and 18 bindings with a vacancy by 0.07 eV and up to 0.2, and all three heats at saturation were 0.3 to 0.7 eV too high; no compound was checked; no magnet was checked in this functional."}, "notes": ["One atom of As took the place of one of Ge or Ga or Co in a ferromagnetic supercell of 72 atoms that repeats every 10.3 Å, and the atoms were relaxed in the fixed cell. Each of four unlike sites was calculated.", "An element's sites are numbered in the order in which the structure lists them.", "The remaining notes are on the crystal's structure and ground state.", "r²SCAN puts the magnetic metals Cr, Fe and Co too low in energy beside many of their compounds, so one that has been made can seem unstable, most of all where that element is among its competing phases.", "r²SCAN can give a metal moments that are too large, or that the real one lacks, and can choose the wrong order."], "structure": {"cell": {"a": 4.045, "b": 12.151, "c": 2.857}, "sites": [["Co", "2a", 0, 0, 0], ["Co", "4i", 0, 0.3396, 0], ["Ga", "4j", 0, 0.1706, 0.5], ["Ge", "2c", 0.5, 0, 0.5]], "relaxed_in": "r²SCAN", "starting_structure": "a calculated one from the Alexandria database"}, "values": {"replaces": "Ge", "heat_of_solution_from_its_element_eV": 0.23, "chemical_potential_of_the_replaced_atom_for_that_heat_from_its_element_eV": -0.21, "heat_of_solution_at_saturation_eV": 0.76, "change_of_volume_Å3_per_solute_atom": 1.7}, "ground_state": {"method": "r²SCAN", "program": "dft", "energy_above_hull_meV_per_atom": 56, "magnetic_order": "ferromagnetic"}, "notes_on_the_results": {"notes": ["Its heat of solution on Ge is 0.23 eV, counted from black As (space group Cmce, not its usual form). By these energies the host lies above a mixture of other phases, and so can't grow in equilibrium. The conditions that those would set stand in for its growth, and of them the one that favours the solute most is taken, with a chemical potential, counted from the element at 0 K, of −0.21 eV for Ge, in equilibrium with elemental Co and solid CoGe (structure by analogy). The heat would be 0.60 eV on Ga, 2.72 eV on Co1 and 2.96 eV on Co2, in the growth that favours each. So those differences needn't be site preferences. The As prefers the site of Ge to that of Ga by 0.37 eV where the host is grown poorest in Ge or Ga or Co. At saturation the heat on Ge is 0.76 eV, with chemical potentials, counted from the elements at 0 K, of −0.53 eV for As and −0.21 eV for Ge, in equilibrium with elemental Co, solid CoGa from the Materials Project, solid CoGe (structure by analogy) and solid GaAs from the Materials Project. That heat depends on how stable solid CoGe really is, for which only a predicted structure was used. The higher the heat at saturation, the less dissolves. The host lies 56 meV per atom above its competing phases of other formulas, and is taken as level with them for the chemical potentials, which is a convention: setting them by the host and some of those phases could move a heat by many times that much.", "With the As on Ge, relaxing moves the nearest atoms: 8 Co by 0.02 Å inwards; 2 Ge by 0.03 Å outwards; 4 Ga by 0.03 Å outwards. The As stays on the site, and as nearest neighbours has 8 Co at 2.39 to 2.45 Å, 2 Ge at 2.89 Å and 4 Ga at 2.93 Å. By the cell's stress and the host's bulk modulus, each atom of As would swell the crystal by 1.7 Å³, or 15% of a mean atom's volume. The As has next to no moment. It changes the crystal's net moment by +0.61 μB.", "On Ga the As would change the volume by +3.1 Å³, and has 8 Co at 2.42 to 2.47 Å, 4 Ga at 2.86 to 2.92 Å and 2 Ge at 2.97 Å. On Co1 it would change the volume by +15.6 Å³, and has 4 Ga at 2.67 Å, 4 Ge at 2.71 Å and 6 Co at 2.72 to 2.81 Å. On Co2 it would change the volume by +14.8 Å³, and has 6 Ga at 2.64 to 2.66 Å, 2 Ge at 2.64 Å and 6 Co at 2.66 to 3.01 Å.", "No site between the atoms was calculated. Each cell was relaxed again after the As had been pushed 0.3 Å off its place, so that no symmetry could hold it. That gained no more than 0.02 eV. A lower form may still have been missed. Zero-point motion and the entropy of vibrations are left out."]}, "run_times": {"this_property": ["Choice of a supercell: 3 s on 16 vCPUs (Intel Xeon).", "r²SCAN single point, 7 runs (spin-polarised): from 13 s (6 atoms, 2,304 k-points) to 6.5 min (72 atoms, 192 k-points) on 16 vCPUs (AMD EPYC), summing to 22 min.", "r²SCAN relaxation in a fixed cell, 12 runs (72 atoms, 3×3×3 k-mesh, spin-polarised): from 80 s (4 steps) to 6.0 min (5 steps) on 16 vCPUs, summing to 37 min.", "Together these used 16 vCPU-hours.", "Its runs, timed or not, include those on the perfect crystal, but not any shared ones behind its elements' energies and its competing phases."]}}